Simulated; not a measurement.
{"formula": "C12H13F3N2O4", "space_group": "P2_1", "property": "relaxed structure and formation energy", "method": {"name": "r²SCAN+rVV10", "program": "dft", "known_error": "On molecular and organic crystals with hydrogen in our tests, none with a Hubbard U, it put 14 formation energies 0.1 eV per atom below their measured enthalpies, and made volumes 5% too small, on average. Its competing phases and elements may have used any of our builds. Put on one zero, their energies agreed within 0.13 meV per atom in nine of ten, but about one magnetic run in fifty ended in another state."}, "notes": ["The hull is built from a list of measured and predicted phases of these elements, in the same method. Most of those were relaxed by a learned potential and then loosely by DFT, which in a few left the potential's cell as it was.", "The formation energy leaves out zero-point energy, which matters with so much hydrogen, and in our tests those of compounds rich in N–H bonds lay 0.06 to 0.19 eV per atom below their measured enthalpies.", "The cohesive energy is relative to free atoms, and not to free molecules.", "An organic compound can lie far above the hull and still keep, since its bonds change only over high barriers.", "The groups are judged by their atoms' distances, and leave out bonds to metals.", "A label such as C1 counts that element's sites, in the structure's order.", "The formation energy is relative to graphite, H₂ molecules, O₂ molecules, N₂ molecules and F₂ molecules.", "Our list of phases has no other structure of this formula, so none was compared.", "In a crystal of molecules, the gap in r²SCAN+rVV10 was typically 35 to 45% narrower than by G₀W₀ in our tests."], "structure": {"cell": {"a": 7.796, "b": 5.872, "c": 13.6, "beta": 93.12}, "sites": [["C", "2a", 0.0114, -0.0069, 0.3718], ["C", "2a", 0.143, 0.5933, 0.038], ["C", "2a", 0.1648, 0.7231, 0.1234], ["C", "2a", 0.1758, 0.1335, 0.3991], ["C", "2a", 0.2126, 0.6659, 0.9513], ["C", "2a", 0.2525, 0.9293, 0.1211], ["C", "2a", 0.2906, 0.1145, 0.7931], ["C", "2a", 0.3068, 0.8675, 0.9498], ["C", "2a", 0.3241, 1, 0.0349], ["C", "2a", 0.3499, 0.0604, 0.6911], ["C", "2a", 0.3926, 0.9465, 0.8598], ["C", "2a", 0.4005, 0.8109, 0.7012], ["H", "2a", 0.0732, 0.4336, 0.0388], ["H", "2a", 0.1176, 0.6618, 0.1919], ["H", "2a", 0.1534, 0.0807, 0.7954], ["H", "2a", 0.1948, 0.5642, 0.8853], ["H", "2a", 0.2495, 0.078, 0.6323], ["H", "2a", 0.2691, 1.0331, 0.1869], ["H", "2a", 0.3161, 0.2903, 0.8151], ["H", "2a", 0.3449, 0.4922, 0.4071], ["H", "2a", 0.3508, 0.7684, 0.4415], ["H", "2a", 0.3963, 0.1575, 0.0335], ["H", "2a", 0.4772, 0.1052, 0.5256], ["H", "2a", 0.5294, 0.8616, 0.3329], ["H", "2a", 0.5197, 1.0163, 0.8805], ["O", "2a", 0.1909, 0.3183, 0.357], ["O", "2a", 0.2727, 0.0395, 0.4639], ["O", "2a", 0.4214, 0.7516, 0.7958], ["O", "2a", 0.422, 0.6773, 0.6353], ["N", "2a", 0.4264, 0.6331, 0.42], ["N", "2a", 0.5052, 0.1936, 0.6735], ["F", "2a", 0.0744, 0.5677, 0.7104], ["F", "2a", 0.0491, 0.7721, 0.3572], ["F", "2a", 0.097, 0.5011, 0.5546]], "relaxed_in": "r²SCAN+rVV10", "before_relaxation": {"source": "a measured one from the Crystallography Open Database", "space_group": "P2_1", "cell": {"a": 8.199, "b": 5.982, "c": 13.921, "beta": 93.57}, "sites": [["C", "2a", 0.0347, 0, 0.368], ["C", "2a", 0.1452, 0.5808, 0.0282], ["C", "2a", 0.1774, 0.6998, 0.1125], ["C", "2a", 0.1945, 0.1236, 0.4004], ["C", "2a", 0.2084, 0.654, 0.9433], ["C", "2a", 0.2696, 0.8891, 0.1118], ["C", "2a", 0.2762, 0.0753, 0.7874], ["C", "2a", 0.3052, 0.8438, 0.9428], ["C", "2a", 0.3357, 0.9597, 0.0274], ["C", "2a", 0.3385, 0.0289, 0.6888], ["C", "2a", 0.38, 0.9217, 0.8533], ["C", "2a", 0.3917, 0.7848, 0.6989], ["H", "2a", 0.0814, 0.4523, 0.0283], ["H", "2a", 0.1362, 0.6505, 0.1695], ["H", "2a", 0.1611, 0.039, 0.7888], ["H", "2a", 0.1856, 0.575, 0.8864], ["H", "2a", 0.2534, 0.05, 0.637], ["H", "2a", 0.2885, 0.9715, 0.1681], ["H", "2a", 0.2924, 0.2308, 0.8054], ["H", "2a", 0.376, 0.5034, 0.4071], ["H", "2a", 0.3905, 0.7379, 0.4335], ["H", "2a", 0.4012, 0.0867, 0.0282], ["H", "2a", 0.4769, 0.0841, 0.5403], ["H", "2a", 0.4786, 0.7624, 0.2842], ["H", "2a", 0.4837, 0.9967, 0.8714], ["O", "2a", 0.2116, 0.3116, 0.3683], ["O", "2a", 0.2855, 0.0145, 0.4578], ["O", "2a", 0.4124, 0.7308, 0.7922], ["O", "2a", 0.4135, 0.6538, 0.6362], ["N", "2a", 0.4447, 0.6181, 0.415], ["N", "2a", 0.4833, 0.165, 0.6749], ["F", "2a", 0.0411, 0.5829, 0.7091], ["F", "2a", 0.063, 0.7894, 0.3474], ["F", "2a", 0.067, 0.4977, 0.5652]]}}, "values": {"formation_energy_eV_per_atom": -0.487, "energy_above_hull_meV_per_atom": 276, "cohesive_energy_eV_per_atom": 4.8, "band_gap_eV": 4.58, "gap_is_direct": true, "least_direct_gap_eV": 4.58, "density_g_per_cm3": 1.64, "volume_Å3_per_atom": 9.14, "magnetic_order": "none", "covalent_groups_of_non_metals_per_formula_unit": {"C2F3O2": 1, "C10H13N2O2": 1}, "dimensions_of_bonding": 0, "is_polar": true, "nearest_neighbours_Å": {"H–N": 1.03, "C–H": 1.08, "C–O": 1.21, "C–F": 1.34, "C–C": 1.39}, "neighbours": {"C1": "3 F (1 at 1.34 and 2 at 1.35 Å) and 1 C at 1.55 Å", "C2, C3, C5, C6 and C9": "1 H at 1.08 Å and 2 C at 1.39 Å (C–C–C 120 to 121°)", "C4 and C12": "2 O at 1.21 to 1.33 Å (122 to 130° apart) and 1 C at 1.52 to 1.55 Å", "C7": "2 H at 1.09 Å (109° apart) and 2 C at 1.52 and 1.53 Å (C–C–C 103°)", "C8": "3 C (2 at 1.39 and 1 at 1.50 Å)", "C10": "1 H at 1.09 Å, 1 N at 1.47 Å and 2 C at 1.52 Å", "C11": "1 H at 1.09 Å, 1 O at 1.46 Å and 2 C at 1.50 and 1.53 Å", "H1, H2, H3, H4, H5, H6, H7, H10 and H13": "1 C at 1.08 to 1.09 Å", "H8 and H9": "1 N at 1.04 to 1.05 Å, facing 1 O at 1.69 to 1.74 Å (N–H···O 162 to 163°)", "H11 and H12": "1 N at 1.03 to 1.04 Å, facing 1 O at 1.80 to 1.94 Å (N–H···O 162 to 171°)", "O1, O2 and O4": "1 C at 1.21 to 1.26 Å", "O3": "2 C at 1.33 and 1.46 Å (111° apart)", "N1": "3 H (2 at 1.04 and 1 at 1.05 Å) and 1 N at 1.45 Å", "N2": "1 H at 1.03 Å, 1 N at 1.45 Å and 1 C at 1.47 Å (N–N–C 111°)", "F1, F2 and F3": "1 C at 1.34 to 1.35 Å"}, "lowest_mixture_of_other_formulas": [{"formula": "C", "share_of_atoms": 0.324}, {"formula": "NH4HCO3", "space_group": "Pccn", "share_of_atoms": 0.294, "formation_energy_eV_per_atom": -0.965, "structure_is_from": "the Materials Project"}, {"formula": "NH4HF2", "space_group": "Pmna", "share_of_atoms": 0.235, "formation_energy_eV_per_atom": -1.183, "structure_is_from": "the Materials Project"}, {"formula": "(H3O)F", "space_group": "Pnma", "share_of_atoms": 0.147, "formation_energy_eV_per_atom": -1.363, "structure_is_from": "the Materials Project"}], "energy_above_that_mixture_meV_per_atom": 276}, "measured": ["Measured at an unlisted temperature: a = 8.199 Å, b = 5.982 Å, c = 13.921 Å and β = 93.57° (You et al., Organic & biomolecular chemistry, 2016; COD 7155128). The relaxed volume is 8.8% smaller. In the measured cell, the relaxed fractional coordinates put the farthest atom 0.90 Å from its measured place. One C atom's 3 nearest F in the measured crystal lie at a mean of 1.30 Å, and in the relaxed one the same atoms lie at a mean of 1.35 Å. Either the calculation or the measurement may be at fault, since published coordinates are often much less sure than the cell."], "notes_on_the_results": {"notes": ["DFT reaches this structure both by itself and after a learned potential has taken the relaxation's first steps. No distortion of lower symmetry was looked for, except any that an order of spins or orbitals brings, so the crystal may be unstable against one.", "Its volume ends 9% smaller than in the measured structure from which it began. The calculation leaves out thermal and zero-point expansion.", "The strongest bonds, judged by their lengths, form separate C₁₀H₁₃O₂N₂ and C₂O₂F₃ groups, and the shortest contact between those is H–O at 1.69 Å. Between atoms other than H it is O–N at 2.71 Å.", "No moments survive from a start with parallel spins.", "The band gap is direct, at the zone-boundary point k = (0.5, 0, −0.5). The valence bands are as high at the zone-boundary point k = (0.5, 0, 0), to within 0.01 eV. Here k is in the reciprocal axes of the conventional cell."]}, "run_times": {"relaxation_and_ground_state": ["The learned potential PET-MAD, first guess at the structure, which DFT may not use (68 atoms): 35 s on 4 vCPUs (Intel Xeon).", "r²SCAN+rVV10 single point, 2 runs (68 atoms, 18 k-points, spin-polarised): 24 to 32 s each on 16 vCPUs.", "r²SCAN+rVV10 relaxation, 5 runs (68 atoms): from 8 s (18 k-points, 2 steps) to 2.6 min (18 k-points, 18 steps) on 16 vCPUs, summing to 4.0 min.", "r²SCAN+rVV10 single point with band energies, 2 runs (68 atoms, 18 k-points): 12 s (bands at 20 k-points) and 47 s (bands at 46 k-points) on 16 vCPUs.", "Together these used 96 vCPU-minutes."]}}